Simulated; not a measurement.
{"material": "amorphous Y₀.₉Ge₀.₁O₁.₅₅ on GaN", "family": "amorphous insulators on GaN and silicon carbide", "design": {"channel": "GaN", "host": "Y", "guest": "Ge", "share": 0.1, "nitrogen": 0}, "what": "one periodic stack of amorphous Y₀.₉Ge₀.₁O₁.₅₅ and GaN(0001), with two interfaces", "formula": "Ga120Y36Ge4H18N120O71", "method": "Quenched from the melt with the learned potential PET-MAD, and partly relaxed in r²SCAN with the channel's inner planes held. The barriers use this stack's line-up, HSE06 edges for the channel, and dielectric-dependent PBE0 edges for the vibrating glass. The channel is two mirrored halves, whose backs are capped with hydrogen and face each other across a gap.", "check_against_measurements": {"summary": "Barriers for holes were compared with 18 photoemission values from three groups, mostly of simple oxides on GaN. A change of insulator within one group's values was 0.63 eV off, against 1.03 eV for predicting no change, but among the metal oxides alone it was hardly better than predicting no change. Barriers for electrons failed the same check (1.6 eV off, no better than no change), and oxynitrides, the interface's own dipole and the other properties are unchecked.", "properties": {"barrier for holes": {"bar": "missed, with an error in a change of 0.63 eV, where 0.5 was allowed and predicting no change gives 1.03", "least_change_taken_as_resolved": "0.65 eV"}}, "failed": {"barrier for electrons": "an error in a change of 1.63 eV, against a bar of 0.50 and 1.60 for predicting no change"}}, "known_limit": "Against 12 measured cases on GaN and SiC, ten of this method's conduction edges were within about 0.8 eV, as often high as low. MgO's was about 3 eV too low, and that of an oxide of Al and Ti 1.5 eV too high. So a change in the barrier for electrons between insulators was no better than predicting none.", "caveats": ["By our own rule, a cell is partly crystallised if its cations' strongest Bragg peak is over half a perfect crystal's. Glassy ones have 0.15 to 0.4 of it, and some lie between.", "The hybrid's gaps of these glasses can miss those of real films by about 2 eV either way. Silica's is 9.9 eV against a measured 8.9 (Afanas'ev and Stesmans, 2000), and MgO's barriers on GaN are 2.3 eV for holes and 0.1 for electrons, against a measured 1.2 and 2.8 (Supardan and colleagues, 2019)."], "quench_ps": 13.8, "partly_crystallised": false, "strongest_bragg_peak_of_the_cations": 0.287, "barriers_ev": {"electrons": 1.034, "holes": 1.48}, "r2scan_gap_at_one_k_point_ev": 2.404, "largest_force_left_ev_angstrom": 0.044, "structure_from_learned_potential": {"lattice_angstrom": [[9.567, 5.524, 0.0], [-9.567, 5.524, 0.0], [0.0, 0.0, 45.564]], "sites_fractional": [["Ga", 0.0001, 0.5005, 0.6184], ["Ga", 0.1656, 0.8307, 0.6143], ["Ga", 0.0049, 0.0034, 0.6169], ["Ga", 0.1703, 0.3348, 0.6186], ["Ga", 0.3386, 0.6678, 0.6177], ["Ga", 0.3355, 0.1675, 0.6162], ["Ga", 0.5049, 0.5047, 0.6157], ["Ga", 0.6709, 0.8399, 0.6135], ["Ga", 0.4939, 0.9961, 0.6162], ["Ga", 0.6671, 0.3306, 0.6159], ["Ga", 0.8348, 0.6694, 0.6068], ["Ga", 0.8332, 0.1648, 0.6173], ["N", 0.168, 0.6633, 0.6025], ["N", 0.3297, 0.9996, 0.601], ["N", 0.1693, 0.1698, 0.6023], ["N", 0.3351, 0.5004, 0.6025], ["N", 0.4999, 0.8331, 0.6012], ["N", 0.5029, 0.3354, 0.6021], ["N", 0.6683, 0.6696, 0.6001], ["N", 0.8408, 0.0052, 0.6012], ["N", 0.6666, 0.1634, 0.6019], ["N", 0.8356, 0.5013, 0.6019], ["N", 0.0011, 0.8365, 0.6005], ["N", 0.001, 0.3343, 0.6038], ["Ga", 0.1671, 0.6654, 0.5595], ["Ga", 0.3335, 0.0006, 0.5587], ["Ga", 0.1673, 0.1678, 0.5595], ["Ga", 0.3326, 0.4998, 0.5596], ["Ga", 0.4989, 0.8331, 0.5588], ["Ga", 0.5001, 0.3333, 0.5592], ["Ga", 0.6647, 0.6667, 0.5573], ["Ga", 0.8352, 0.0017, 0.5588], ["Ga", 0.6668, 0.1653, 0.5593], ["Ga", 0.834, 0.4978, 0.5582], ["Ga", 0.0023, 0.8363, 0.5575], ["Ga", 0.0005, 0.3331, 0.5601], ["N", 0.0, 0.5, 0.5447], ["N", 0.1667, 0.8333, 0.5447], ["N", 0.0, 0.0, 0.5447], ["N", 0.1667, 0.3333, 0.5447], ["N", 0.3333, 0.6667, 0.5447], ["N", 0.3333, 0.1667, 0.5447], ["N", 0.5, 0.5, 0.5447], ["N", 0.6667, 0.8333, 0.5447], ["N", 0.5, 0.0, 0.5447], ["N", 0.6667, 0.3333, 0.5447], ["N", 0.8333, 0.6667, 0.5447], ["N", 0.8333, 0.1667, 0.5447], ["Ga", 0.0, 0.5, 0.5018], ["Ga", 0.1667, 0.8333, 0.5018], ["Ga", 0.0, 0.0, 0.5018], ["Ga", 0.1667, 0.3333, 0.5018], ["Ga", 0.3333, 0.6667, 0.5018], ["Ga", 0.3333, 0.1667, 0.5018], ["Ga", 0.5, 0.5, 0.5018], ["Ga", 0.6667, 0.8333, 0.5018], ["Ga", 0.5, 0.0, 0.5018], ["Ga", 0.6667, 0.3333, 0.5018], ["Ga", 0.8333, 0.6667, 0.5018], ["Ga", 0.8333, 0.1667, 0.5018], ["N", 0.1667, 0.6667, 0.4877], ["N", 0.3333, 1.0, 0.4877], ["N", 0.1667, 0.1667, 0.4877], ["N", 0.3333, 0.5, 0.4877], ["N", 0.5, 0.8333, 0.4877], ["N", 0.5, 0.3333, 0.4877], ["N", 0.6667, 0.6667, 0.4877], ["N", 0.8333, 1.0, 0.4877], ["N", 0.6667, 0.1667, 0.4877], ["N", 0.8333, 0.5, 0.4877], ["N", 0.0, 0.8333, 0.4877], ["N", 1.0, 0.3333, 0.4877], ["Ga", 0.1667, 0.6667, 0.4448], ["Ga", 0.3333, 1.0, 0.4448], ["Ga", 0.1667, 0.1667, 0.4448], ["Ga", 0.3333, 0.5, 0.4448], ["Ga", 0.5, 0.8333, 0.4448], ["Ga", 0.5, 0.3333, 0.4448], ["Ga", 0.6667, 0.6667, 0.4448], ["Ga", 0.8333, 1.0, 0.4448], ["Ga", 0.6667, 0.1667, 0.4448], ["Ga", 0.8333, 0.5, 0.4448], ["Ga", 0.0, 0.8333, 0.4448], ["Ga", 1.0, 0.3333, 0.4448], ["N", 0.0, 0.5, 0.4307], ["N", 0.1667, 0.8333, 0.4307], ["N", 0.0, 0.0, 0.4307], ["N", 0.1667, 0.3333, 0.4307], ["N", 0.3333, 0.6667, 0.4307], ["N", 0.3333, 0.1667, 0.4307], ["N", 0.5, 0.5, 0.4307], ["N", 0.6667, 0.8333, 0.4307], ["N", 0.5, 0.0, 0.4307], ["N", 0.6667, 0.3333, 0.4307], ["N", 0.8333, 0.6667, 0.4307], ["N", 0.8333, 0.1667, 0.4307], ["Ga", 0.0, 0.5, 0.3878], ["Ga", 0.1667, 0.8333, 0.3878], ["Ga", 0.0, 0.0, 0.3878], ["Ga", 0.1667, 0.3333, 0.3878], ["Ga", 0.3333, 0.6667, 0.3878], ["Ga", 0.3333, 0.1667, 0.3878], ["Ga", 0.5, 0.5, 0.3878], ["Ga", 0.6667, 0.8333, 0.3878], ["Ga", 0.5, 0.0, 0.3878], ["Ga", 0.6667, 0.3333, 0.3878], ["Ga", 0.8333, 0.6667, 0.3878], ["Ga", 0.8333, 0.1667, 0.3878], ["N", 0.1667, 0.6667, 0.3737], ["N", 0.3333, 1.0, 0.3737], ["N", 0.1667, 0.1667, 0.3737], ["N", 0.3333, 0.5, 0.3737], ["N", 0.5, 0.8333, 0.3737], ["N", 0.5, 0.3333, 0.3737], ["N", 0.6667, 0.6667, 0.3737], ["N", 0.8333, 1.0, 0.3737], ["N", 0.6667, 0.1667, 0.3737], ["N", 0.8333, 0.5, 0.3737], ["N", 0.0, 0.8333, 0.3737], ["N", 1.0, 0.3333, 0.3737], ["H", 0.3333, 1.0, 0.3513], ["H", 0.1667, 0.1667, 0.3513], ["H", 0.3333, 0.5, 0.3513], ["H", 0.5, 0.8333, 0.3513], ["H", 0.6667, 0.6667, 0.3513], ["H", 0.6667, 0.1667, 0.3513], ["H", 0.8333, 0.5, 0.3513], ["H", 0.0, 0.8333, 0.3513], ["H", 1.0, 0.3333, 0.3513], ["Ga", 0.9914, 0.4945, 0.9989], ["Ga", 0.1688, 0.8329, 0.0022], ["Ga", 0.0011, 0.0028, 0.0004], ["Ga", 0.1642, 0.3365, 0.0017], ["Ga", 0.3312, 0.6689, 0.9997], ["Ga", 0.3291, 0.1687, 0.0023], ["Ga", 0.4993, 0.5003, 0.9993], ["Ga", 0.6667, 0.8312, 0.0013], ["Ga", 0.4982, 0.0031, 0.9986], ["Ga", 0.6651, 0.3318, 0.9987], ["Ga", 0.8332, 0.6681, 0.9997], ["Ga", 0.8322, 0.1647, 0.9985], ["N", 0.1616, 0.6602, 0.0142], ["N", 0.3334, 0.0038, 0.0149], ["N", 0.1632, 0.1689, 0.015], ["N", 0.3332, 0.5024, 0.0137], ["N", 0.4985, 0.8355, 0.0133], ["N", 0.4996, 0.3337, 0.0138], ["N", 0.6659, 0.6643, 0.0148], ["N", 0.8341, 0.0, 0.014], ["N", 0.6667, 0.1669, 0.0132], ["N", 0.8292, 0.4991, 0.0137], ["N", 0.0001, 0.836, 0.0138], ["N", 0.9957, 0.331, 0.0143], ["Ga", 0.1658, 0.6648, 0.0569], ["Ga", 0.3341, 0.0007, 0.0573], ["Ga", 0.1659, 0.1667, 0.0576], ["Ga", 0.334, 0.5008, 0.0568], ["Ga", 0.4997, 0.8339, 0.0565], ["Ga", 0.501, 0.3341, 0.0567], ["Ga", 0.6668, 0.666, 0.0571], ["Ga", 0.8337, 0.0006, 0.0568], ["Ga", 0.6669, 0.1668, 0.0562], ["Ga", 0.8329, 0.4997, 0.0565], ["Ga", 0.9996, 0.8336, 0.0569], ["Ga", 0.9988, 0.3329, 0.0568], ["N", 0.0, 0.5, 0.071], ["N", 0.1667, 0.8333, 0.071], ["N", 0.0, 0.0, 0.071], ["N", 0.1667, 0.3333, 0.071], ["N", 0.3333, 0.6667, 0.071], ["N", 0.3333, 0.1667, 0.071], ["N", 0.5, 0.5, 0.071], ["N", 0.6667, 0.8333, 0.071], ["N", 0.5, 0.0, 0.071], ["N", 0.6667, 0.3333, 0.071], ["N", 0.8333, 0.6667, 0.071], ["N", 0.8333, 0.1667, 0.071], ["Ga", 0.0, 0.5, 0.114], ["Ga", 0.1667, 0.8333, 0.114], ["Ga", 0.0, 0.0, 0.114], ["Ga", 0.1667, 0.3333, 0.114], ["Ga", 0.3333, 0.6667, 0.114], ["Ga", 0.3333, 0.1667, 0.114], ["Ga", 0.5, 0.5, 0.114], ["Ga", 0.6667, 0.8333, 0.114], ["Ga", 0.5, 0.0, 0.114], ["Ga", 0.6667, 0.3333, 0.114], ["Ga", 0.8333, 0.6667, 0.114], ["Ga", 0.8333, 0.1667, 0.114], ["N", 0.1667, 0.6667, 0.1281], ["N", 0.3333, 1.0, 0.1281], ["N", 0.1667, 0.1667, 0.1281], ["N", 0.3333, 0.5, 0.1281], ["N", 0.5, 0.8333, 0.1281], ["N", 0.5, 0.3333, 0.1281], ["N", 0.6667, 0.6667, 0.1281], ["N", 0.8333, 1.0, 0.1281], ["N", 0.6667, 0.1667, 0.1281], ["N", 0.8333, 0.5, 0.1281], ["N", 0.0, 0.8333, 0.1281], ["N", 1.0, 0.3333, 0.1281], ["Ga", 0.1667, 0.6667, 0.171], ["Ga", 0.3333, 1.0, 0.171], ["Ga", 0.1667, 0.1667, 0.171], ["Ga", 0.3333, 0.5, 0.171], ["Ga", 0.5, 0.8333, 0.171], ["Ga", 0.5, 0.3333, 0.171], ["Ga", 0.6667, 0.6667, 0.171], ["Ga", 0.8333, 1.0, 0.171], ["Ga", 0.6667, 0.1667, 0.171], ["Ga", 0.8333, 0.5, 0.171], ["Ga", 0.0, 0.8333, 0.171], ["Ga", 1.0, 0.3333, 0.171], ["N", 0.0, 0.5, 0.1851], ["N", 0.1667, 0.8333, 0.1851], ["N", 0.0, 0.0, 0.1851], ["N", 0.1667, 0.3333, 0.1851], ["N", 0.3333, 0.6667, 0.1851], ["N", 0.3333, 0.1667, 0.1851], ["N", 0.5, 0.5, 0.1851], ["N", 0.6667, 0.8333, 0.1851], ["N", 0.5, 0.0, 0.1851], ["N", 0.6667, 0.3333, 0.1851], ["N", 0.8333, 0.6667, 0.1851], ["N", 0.8333, 0.1667, 0.1851], ["Ga", 0.0, 0.5, 0.228], ["Ga", 0.1667, 0.8333, 0.228], ["Ga", 0.0, 0.0, 0.228], ["Ga", 0.1667, 0.3333, 0.228], ["Ga", 0.3333, 0.6667, 0.228], ["Ga", 0.3333, 0.1667, 0.228], ["Ga", 0.5, 0.5, 0.228], ["Ga", 0.6667, 0.8333, 0.228], ["Ga", 0.5, 0.0, 0.228], ["Ga", 0.6667, 0.3333, 0.228], ["Ga", 0.8333, 0.6667, 0.228], ["Ga", 0.8333, 0.1667, 0.228], ["N", 0.1667, 0.6667, 0.2421], ["N", 0.3333, 1.0, 0.2421], ["N", 0.1667, 0.1667, 0.2421], ["N", 0.3333, 0.5, 0.2421], ["N", 0.5, 0.8333, 0.2421], ["N", 0.5, 0.3333, 0.2421], ["N", 0.6667, 0.6667, 0.2421], ["N", 0.8333, 1.0, 0.2421], ["N", 0.6667, 0.1667, 0.2421], ["N", 0.8333, 0.5, 0.2421], ["N", 0.0, 0.8333, 0.2421], ["N", 1.0, 0.3333, 0.2421], ["H", 0.3333, 1.0, 0.2644], ["H", 0.1667, 0.1667, 0.2644], ["H", 0.3333, 0.5, 0.2644], ["H", 0.5, 0.8333, 0.2644], ["H", 0.6667, 0.6667, 0.2644], ["H", 0.6667, 0.1667, 0.2644], ["H", 0.8333, 0.5, 0.2644], ["H", 0.0, 0.8333, 0.2644], ["H", 1.0, 0.3333, 0.2644], ["Y", 0.984, 0.5451, 0.8733], ["Y", 0.7991, 0.7151, 0.8687], ["O", 0.6912, 0.3306, 0.6551], ["O", 0.0312, 0.7786, 0.8596], ["O", 0.6793, 0.8188, 0.9618], ["O", 0.7825, 0.2475, 0.7815], ["O", 0.6093, 0.6161, 0.8979], ["O", 0.0198, 0.9954, 0.6571], ["Y", 0.1412, 0.8195, 0.7489], ["O", 0.3832, 0.1319, 0.8421], ["O", 0.5081, 0.4268, 0.8399], ["Y", 0.6212, 0.0046, 0.8734], ["O", 0.6068, 0.1676, 0.8989], ["Y", 0.7787, 0.4795, 0.6902], ["O", 0.4806, 0.017, 0.9589], ["O", 0.0746, 0.3655, 0.7702], ["Y", 0.142, 0.5083, 0.9333], ["O", 0.4407, 0.5342, 0.7154], ["O", 0.0853, 0.6178, 0.7809], ["O", 0.1241, 0.5113, 0.7152], ["O", 0.1594, 0.3341, 0.96], ["Y", 0.4571, 0.1717, 0.9327], ["Y", 0.8078, 0.2818, 0.9266], ["Y", 0.2086, 0.99, 0.8704], ["O", 0.2612, 0.2793, 0.73], ["O", 0.6019, 0.6153, 0.7714], ["O", 0.0264, 0.0289, 0.9568], ["Y", 0.1597, 0.4823, 0.8095], ["O", 0.1311, 0.807, 0.6537], ["O", 0.3496, 0.6735, 0.6584], ["Ge", 0.169, 0.1946, 0.9436], ["O", 0.8489, 0.6724, 0.9593], ["O", 0.8409, 0.0852, 0.8291], ["O", 0.1172, 0.6788, 0.9115], ["O", 0.7509, 0.7525, 0.7035], ["O", 0.6514, 0.1742, 0.8357], ["O", 0.8278, 0.1081, 0.8939], ["O", 0.3347, 0.172, 0.6568], ["Y", 0.3411, 0.851, 0.929], ["Y", 0.2906, 0.2356, 0.8168], ["Y", 0.6128, 0.3216, 0.8656], ["O", 0.9629, 0.7954, 0.7845], ["O", 0.9559, 0.6467, 0.7234], ["Y", 0.8078, 0.7271, 0.747], ["O", 0.8068, 0.5268, 0.8421], ["Ge", 0.1015, 0.133, 0.7416], ["O", 0.1895, 0.6454, 0.8438], ["O", 0.0954, 0.0744, 0.843], ["O", 0.8271, 0.1455, 0.9583], ["O", 0.112, 0.1236, 0.7799], ["Y", 0.7436, 0.0618, 0.7504], ["Y", 0.9288, 0.4517, 0.7522], ["O", 0.7867, 0.9094, 0.769], ["Y", 0.1839, 0.6818, 0.6819], ["Y", 0.0207, 0.2176, 0.8679], ["O", 0.9647, 0.4546, 0.9593], ["Y", 0.6773, 0.512, 0.9335], ["O", 0.5731, 0.881, 0.9126], ["O", 0.6609, 0.976, 0.7079], ["O", 0.1784, 0.3385, 0.6595], ["O", 0.9041, 0.8673, 0.9034], ["Y", 0.9295, 0.9589, 0.8068], ["O", 0.4678, 0.9933, 0.6553], ["O", 0.953, 0.3611, 0.8372], ["Ge", 0.8132, 0.2228, 0.818], ["O", 0.5611, 0.3504, 0.7052], ["Y", 0.5188, 0.4057, 0.7466], ["O", 0.8154, 0.3179, 0.7114], ["Y", 0.4745, 0.0821, 0.7997], ["O", 0.0073, 0.3838, 0.8979], ["O", 0.7414, 0.7564, 0.826], ["O", 0.3343, 0.6096, 0.8938], ["Y", 0.5414, 0.7075, 0.6836], ["O", 0.6899, 0.8497, 0.6526], ["Y", 0.0026, 0.3287, 0.6851], ["O", 0.4975, 0.7879, 0.8441], ["O", 0.6543, 0.3254, 0.9573], ["O", 0.3122, 0.1986, 0.9617], ["O", 0.4606, 0.2675, 0.7848], ["O", 0.5608, 0.9588, 0.7799], ["Y", 0.3761, 0.3577, 0.6814], ["O", 0.2528, 0.9956, 0.9159], ["Y", 0.1946, 0.9846, 0.6805], ["Y", 0.0916, 0.7535, 0.8145], ["O", 0.484, 0.3342, 0.9013], ["O", 0.363, 0.8855, 0.8774], ["O", 0.1765, 0.2312, 0.9057], ["O", 0.2609, 0.9225, 0.7918], ["O", 0.2621, 0.8666, 0.7103], ["Y", 0.0326, 0.8117, 0.9329], ["O", 0.3321, 0.6713, 0.9579], ["O", 0.9928, 0.4993, 0.6596], ["O", 0.3519, 0.5987, 0.7854], ["O", 0.8317, 0.1542, 0.6588], ["O", 0.0829, 0.976, 0.7258], ["Y", 0.6344, 0.1327, 0.6809], ["O", 0.5083, 0.5108, 0.9591], ["O", 0.226, 0.3698, 0.843], ["O", 0.1844, 0.8272, 0.9632], ["O", 0.9655, 0.144, 0.7222], ["Ge", 0.3446, 0.7264, 0.8649], ["Y", 0.563, 0.7702, 0.7964], ["Y", 0.6804, 0.5333, 0.8065], ["O", 0.7429, 0.4909, 0.7615], ["Y", 0.8129, 0.9739, 0.9307], ["O", 0.7914, 0.4676, 0.8993], ["Y", 0.5118, 0.6826, 0.9333], ["Y", 0.2631, 0.4887, 0.7442], ["O", 0.5255, 0.5307, 0.6556], ["Y", 0.8483, 0.9659, 0.685], ["Y", 0.3989, 0.4453, 0.878]]}, "structure_after_r2scan": {"lattice_angstrom": [[9.567, 5.524, 0.0], [-9.567, 5.524, 0.0], [0.0, 0.0, 45.564]], "sites_fractional": [["Ga", 0.0008, 0.5005, 0.6183], ["Ga", 0.1659, 0.8306, 0.6142], ["Ga", 0.0049, 0.0032, 0.617], ["Ga", 0.1708, 0.3345, 0.6185], ["Ga", 0.3392, 0.6676, 0.6175], ["Ga", 0.3358, 0.1671, 0.6162], ["Ga", 0.5052, 0.5042, 0.6156], ["Ga", 0.6714, 0.8397, 0.6138], ["Ga", 0.4951, 0.9964, 0.6162], ["Ga", 0.668, 0.3308, 0.6161], ["Ga", 0.8353, 0.6697, 0.6073], ["Ga", 0.8337, 0.1647, 0.6174], ["N", 0.1688, 0.6634, 0.6025], ["N", 0.3306, 0.9996, 0.6011], ["N", 0.1697, 0.1695, 0.6023], ["N", 0.3357, 0.5001, 0.6024], ["N", 0.5008, 0.8332, 0.6013], ["N", 0.5033, 0.3351, 0.6022], ["N", 0.6685, 0.6695, 0.6003], ["N", 0.8409, 0.0051, 0.6014], ["N", 0.6675, 0.1639, 0.602], ["N", 0.8363, 0.5014, 0.6019], ["N", 0.0017, 0.8366, 0.6005], ["N", 0.0016, 0.3342, 0.6038], ["Ga", 0.1673, 0.6655, 0.5595], ["Ga", 0.3337, 0.0007, 0.5588], ["Ga", 0.1673, 0.1678, 0.5596], ["Ga", 0.3327, 0.4998, 0.5596], ["Ga", 0.4991, 0.8332, 0.5589], ["Ga", 0.5001, 0.3332, 0.5593], ["Ga", 0.6648, 0.6668, 0.5575], ["Ga", 0.8352, 0.0018, 0.559], ["Ga", 0.6669, 0.1654, 0.5594], ["Ga", 0.834, 0.498, 0.5583], ["Ga", 0.0022, 0.8364, 0.5577], ["Ga", 0.0005, 0.333, 0.5602], ["N", 0.0, 0.5, 0.5447], ["N", 0.1667, 0.8333, 0.5447], ["N", 0.0, 0.0, 0.5447], ["N", 0.1667, 0.3333, 0.5447], ["N", 0.3333, 0.6667, 0.5447], ["N", 0.3333, 0.1667, 0.5447], ["N", 0.5, 0.5, 0.5447], ["N", 0.6667, 0.8333, 0.5447], ["N", 0.5, 0.0, 0.5447], ["N", 0.6667, 0.3333, 0.5447], ["N", 0.8333, 0.6667, 0.5447], ["N", 0.8333, 0.1667, 0.5447], ["Ga", 0.0, 0.5, 0.5018], ["Ga", 0.1667, 0.8333, 0.5018], ["Ga", 0.0, 0.0, 0.5018], ["Ga", 0.1667, 0.3333, 0.5018], ["Ga", 0.3333, 0.6667, 0.5018], ["Ga", 0.3333, 0.1667, 0.5018], ["Ga", 0.5, 0.5, 0.5018], ["Ga", 0.6667, 0.8333, 0.5018], ["Ga", 0.5, 0.0, 0.5018], ["Ga", 0.6667, 0.3333, 0.5018], ["Ga", 0.8333, 0.6667, 0.5018], ["Ga", 0.8333, 0.1667, 0.5018], ["N", 0.1667, 0.6667, 0.4877], ["N", 0.3333, 1.0, 0.4877], ["N", 0.1667, 0.1667, 0.4877], ["N", 0.3333, 0.5, 0.4877], ["N", 0.5, 0.8333, 0.4877], ["N", 0.5, 0.3333, 0.4877], ["N", 0.6667, 0.6667, 0.4877], ["N", 0.8333, 1.0, 0.4877], ["N", 0.6667, 0.1667, 0.4877], ["N", 0.8333, 0.5, 0.4877], ["N", 0.0, 0.8333, 0.4877], ["N", 1.0, 0.3333, 0.4877], ["Ga", 0.1667, 0.6667, 0.4448], ["Ga", 0.3333, 1.0, 0.4448], ["Ga", 0.1667, 0.1667, 0.4448], ["Ga", 0.3333, 0.5, 0.4448], ["Ga", 0.5, 0.8333, 0.4448], ["Ga", 0.5, 0.3333, 0.4448], ["Ga", 0.6667, 0.6667, 0.4448], ["Ga", 0.8333, 1.0, 0.4448], ["Ga", 0.6667, 0.1667, 0.4448], ["Ga", 0.8333, 0.5, 0.4448], ["Ga", 0.0, 0.8333, 0.4448], ["Ga", 1.0, 0.3333, 0.4448], ["N", 0.0, 0.5, 0.4307], ["N", 0.1667, 0.8333, 0.4307], ["N", 0.0, 0.0, 0.4307], ["N", 0.1667, 0.3333, 0.4307], ["N", 0.3333, 0.6667, 0.4307], ["N", 0.3333, 0.1667, 0.4307], ["N", 0.5, 0.5, 0.4307], ["N", 0.6667, 0.8333, 0.4307], ["N", 0.5, 0.0, 0.4307], ["N", 0.6667, 0.3333, 0.4307], ["N", 0.8333, 0.6667, 0.4307], ["N", 0.8333, 0.1667, 0.4307], ["Ga", 0.0, 0.5, 0.3878], ["Ga", 0.1667, 0.8333, 0.3878], ["Ga", 0.0, 0.0, 0.3878], ["Ga", 0.1667, 0.3333, 0.3878], ["Ga", 0.3333, 0.6667, 0.3878], ["Ga", 0.3333, 0.1667, 0.3878], ["Ga", 0.5, 0.5, 0.3878], ["Ga", 0.6667, 0.8333, 0.3878], ["Ga", 0.5, 0.0, 0.3878], ["Ga", 0.6667, 0.3333, 0.3878], ["Ga", 0.8333, 0.6667, 0.3878], ["Ga", 0.8333, 0.1667, 0.3878], ["N", 0.1667, 0.6667, 0.3737], ["N", 0.3333, 1.0, 0.3737], ["N", 0.1667, 0.1667, 0.3737], ["N", 0.3333, 0.5, 0.3737], ["N", 0.5, 0.8333, 0.3737], ["N", 0.5, 0.3333, 0.3737], ["N", 0.6667, 0.6667, 0.3737], ["N", 0.8333, 1.0, 0.3737], ["N", 0.6667, 0.1667, 0.3737], ["N", 0.8333, 0.5, 0.3737], ["N", 0.0, 0.8333, 0.3737], ["N", 1.0, 0.3333, 0.3737], ["H", 0.3333, 1.0, 0.3513], ["H", 0.1667, 0.1667, 0.3513], ["H", 0.3333, 0.5, 0.3513], ["H", 0.5, 0.8333, 0.3513], ["H", 0.6667, 0.6667, 0.3513], ["H", 0.6667, 0.1667, 0.3513], ["H", 0.8333, 0.5, 0.3513], ["H", 0.0, 0.8333, 0.3513], ["H", 1.0, 0.3333, 0.3513], ["Ga", 0.9914, 0.494, 0.9988], ["Ga", 0.1685, 0.8321, 0.002], ["Ga", 0.0006, 0.0021, 0.0004], ["Ga", 0.164, 0.3359, 0.0016], ["Ga", 0.3311, 0.668, 0.9996], ["Ga", 0.3286, 0.1682, 0.0023], ["Ga", 0.4993, 0.4999, 0.9993], ["Ga", 0.6665, 0.8307, 0.0012], ["Ga", 0.4978, 0.0024, 0.9986], ["Ga", 0.6648, 0.331, 0.9988], ["Ga", 0.8328, 0.6673, 0.9997], ["Ga", 0.8319, 0.1641, 0.9983], ["N", 0.1618, 0.6596, 0.0142], ["N", 0.333, 0.0034, 0.0149], ["N", 0.1628, 0.1684, 0.015], ["N", 0.3332, 0.5018, 0.0136], ["N", 0.4984, 0.8349, 0.0132], ["N", 0.4993, 0.3331, 0.0138], ["N", 0.6659, 0.664, 0.0148], ["N", 0.8339, 0.9996, 0.0139], ["N", 0.6667, 0.1663, 0.0132], ["N", 0.8292, 0.4985, 0.0137], ["N", 0.9999, 0.8355, 0.0137], ["N", 0.9957, 0.3305, 0.0142], ["Ga", 0.1657, 0.6646, 0.0568], ["Ga", 0.3341, 0.0006, 0.0573], ["Ga", 0.1658, 0.1667, 0.0576], ["Ga", 0.3339, 0.5007, 0.0567], ["Ga", 0.4996, 0.8339, 0.0565], ["Ga", 0.501, 0.334, 0.0567], ["Ga", 0.6668, 0.666, 0.057], ["Ga", 0.8337, 0.0006, 0.0568], ["Ga", 0.6668, 0.1667, 0.0562], ["Ga", 0.8328, 0.4997, 0.0565], ["Ga", 0.9995, 0.8335, 0.0568], ["Ga", 0.9988, 0.3329, 0.0568], ["N", 0.0, 0.5, 0.071], ["N", 0.1667, 0.8333, 0.071], ["N", 0.0, 0.0, 0.071], ["N", 0.1667, 0.3333, 0.071], ["N", 0.3333, 0.6667, 0.071], ["N", 0.3333, 0.1667, 0.071], ["N", 0.5, 0.5, 0.071], ["N", 0.6667, 0.8333, 0.071], ["N", 0.5, 0.0, 0.071], ["N", 0.6667, 0.3333, 0.071], ["N", 0.8333, 0.6667, 0.071], ["N", 0.8333, 0.1667, 0.071], ["Ga", 0.0, 0.5, 0.114], ["Ga", 0.1667, 0.8333, 0.114], ["Ga", 0.0, 0.0, 0.114], ["Ga", 0.1667, 0.3333, 0.114], ["Ga", 0.3333, 0.6667, 0.114], ["Ga", 0.3333, 0.1667, 0.114], ["Ga", 0.5, 0.5, 0.114], ["Ga", 0.6667, 0.8333, 0.114], ["Ga", 0.5, 0.0, 0.114], ["Ga", 0.6667, 0.3333, 0.114], ["Ga", 0.8333, 0.6667, 0.114], ["Ga", 0.8333, 0.1667, 0.114], ["N", 0.1667, 0.6667, 0.1281], ["N", 0.3333, 1.0, 0.1281], ["N", 0.1667, 0.1667, 0.1281], ["N", 0.3333, 0.5, 0.1281], ["N", 0.5, 0.8333, 0.1281], ["N", 0.5, 0.3333, 0.1281], ["N", 0.6667, 0.6667, 0.1281], ["N", 0.8333, 1.0, 0.1281], ["N", 0.6667, 0.1667, 0.1281], ["N", 0.8333, 0.5, 0.1281], ["N", 0.0, 0.8333, 0.1281], ["N", 1.0, 0.3333, 0.1281], ["Ga", 0.1667, 0.6667, 0.171], ["Ga", 0.3333, 1.0, 0.171], ["Ga", 0.1667, 0.1667, 0.171], ["Ga", 0.3333, 0.5, 0.171], ["Ga", 0.5, 0.8333, 0.171], ["Ga", 0.5, 0.3333, 0.171], ["Ga", 0.6667, 0.6667, 0.171], ["Ga", 0.8333, 1.0, 0.171], ["Ga", 0.6667, 0.1667, 0.171], ["Ga", 0.8333, 0.5, 0.171], ["Ga", 0.0, 0.8333, 0.171], ["Ga", 1.0, 0.3333, 0.171], ["N", 0.0, 0.5, 0.1851], ["N", 0.1667, 0.8333, 0.1851], ["N", 0.0, 0.0, 0.1851], ["N", 0.1667, 0.3333, 0.1851], ["N", 0.3333, 0.6667, 0.1851], ["N", 0.3333, 0.1667, 0.1851], ["N", 0.5, 0.5, 0.1851], ["N", 0.6667, 0.8333, 0.1851], ["N", 0.5, 0.0, 0.1851], ["N", 0.6667, 0.3333, 0.1851], ["N", 0.8333, 0.6667, 0.1851], ["N", 0.8333, 0.1667, 0.1851], ["Ga", 0.0, 0.5, 0.228], ["Ga", 0.1667, 0.8333, 0.228], ["Ga", 0.0, 0.0, 0.228], ["Ga", 0.1667, 0.3333, 0.228], ["Ga", 0.3333, 0.6667, 0.228], ["Ga", 0.3333, 0.1667, 0.228], ["Ga", 0.5, 0.5, 0.228], ["Ga", 0.6667, 0.8333, 0.228], ["Ga", 0.5, 0.0, 0.228], ["Ga", 0.6667, 0.3333, 0.228], ["Ga", 0.8333, 0.6667, 0.228], ["Ga", 0.8333, 0.1667, 0.228], ["N", 0.1667, 0.6667, 0.2421], ["N", 0.3333, 1.0, 0.2421], ["N", 0.1667, 0.1667, 0.2421], ["N", 0.3333, 0.5, 0.2421], ["N", 0.5, 0.8333, 0.2421], ["N", 0.5, 0.3333, 0.2421], ["N", 0.6667, 0.6667, 0.2421], ["N", 0.8333, 1.0, 0.2421], ["N", 0.6667, 0.1667, 0.2421], ["N", 0.8333, 0.5, 0.2421], ["N", 0.0, 0.8333, 0.2421], ["N", 1.0, 0.3333, 0.2421], ["H", 0.3333, 1.0, 0.2644], ["H", 0.1667, 0.1667, 0.2644], ["H", 0.3333, 0.5, 0.2644], ["H", 0.5, 0.8333, 0.2644], ["H", 0.6667, 0.6667, 0.2644], ["H", 0.6667, 0.1667, 0.2644], ["H", 0.8333, 0.5, 0.2644], ["H", 0.0, 0.8333, 0.2644], ["H", 1.0, 0.3333, 0.2644], ["Y", 0.9829, 0.5435, 0.8729], ["Y", 0.7975, 0.7117, 0.8683], ["O", 0.6932, 0.3328, 0.6552], ["O", 0.0299, 0.7768, 0.8588], ["O", 0.6788, 0.8181, 0.9617], ["O", 0.7831, 0.2492, 0.7817], ["O", 0.6083, 0.6127, 0.8977], ["O", 0.0179, 0.9948, 0.6572], ["Y", 0.1423, 0.8196, 0.7485], ["O", 0.3805, 0.126, 0.8419], ["O", 0.5043, 0.4218, 0.8402], ["Y", 0.6194, 0.0033, 0.8735], ["O", 0.6042, 0.1647, 0.899], ["Y", 0.7808, 0.4809, 0.6905], ["O", 0.4779, 0.0131, 0.959], ["O", 0.0739, 0.3661, 0.77], ["Y", 0.1413, 0.5056, 0.933], ["O", 0.4409, 0.5328, 0.7155], ["O", 0.0887, 0.6197, 0.7806], ["O", 0.1267, 0.5125, 0.715], ["O", 0.1588, 0.3321, 0.9599], ["Y", 0.4559, 0.169, 0.9326], ["Y", 0.8075, 0.2803, 0.9263], ["Y", 0.2061, 0.9883, 0.8708], ["O", 0.2627, 0.278, 0.7301], ["O", 0.6037, 0.6147, 0.7714], ["O", 0.0241, 0.0259, 0.957], ["Y", 0.1603, 0.4814, 0.8095], ["O", 0.1324, 0.8081, 0.6535], ["O", 0.3498, 0.6723, 0.6581], ["Ge", 0.1668, 0.1909, 0.9438], ["O", 0.8466, 0.6702, 0.9593], ["O", 0.8426, 0.0858, 0.8286], ["O", 0.1153, 0.6763, 0.9112], ["O", 0.7512, 0.7506, 0.7036], ["O", 0.6515, 0.174, 0.836], ["O", 0.8267, 0.1084, 0.8937], ["O", 0.3339, 0.1704, 0.6568], ["Y", 0.3383, 0.8475, 0.9291], ["Y", 0.2906, 0.2339, 0.8171], ["Y", 0.6112, 0.3198, 0.866], ["O", 0.9679, 0.7978, 0.784], ["O", 0.9575, 0.6464, 0.7231], ["Y", 0.809, 0.726, 0.7473], ["O", 0.8004, 0.522, 0.8428], ["Ge", 0.1025, 0.1321, 0.7416], ["O", 0.1898, 0.6441, 0.8438], ["O", 0.0955, 0.0733, 0.8431], ["O", 0.8266, 0.1443, 0.9583], ["O", 0.1118, 0.1239, 0.78], ["Y", 0.747, 0.0634, 0.751], ["Y", 0.9297, 0.4527, 0.7522], ["O", 0.7885, 0.9087, 0.7689], ["Y", 0.1855, 0.6825, 0.6818], ["Y", 0.0203, 0.2166, 0.8678], ["O", 0.9655, 0.4544, 0.9592], ["Y", 0.6763, 0.5094, 0.9334], ["O", 0.5746, 0.8791, 0.9124], ["O", 0.6649, 0.9802, 0.7084], ["O", 0.1793, 0.3381, 0.6594], ["O", 0.9013, 0.8632, 0.9032], ["Y", 0.9302, 0.9571, 0.807], ["O", 0.4739, 0.9943, 0.6553], ["O", 0.9532, 0.3621, 0.8368], ["Ge", 0.813, 0.2227, 0.8182], ["O", 0.5622, 0.3507, 0.7052], ["Y", 0.5196, 0.4065, 0.7465], ["O", 0.8183, 0.3199, 0.7114], ["Y", 0.4768, 0.0833, 0.7997], ["O", 0.0076, 0.3826, 0.8976], ["O", 0.7411, 0.7535, 0.8255], ["O", 0.3342, 0.6088, 0.8938], ["Y", 0.5417, 0.7051, 0.6836], ["O", 0.6905, 0.8482, 0.6528], ["Y", 0.0039, 0.3294, 0.685], ["O", 0.4968, 0.7868, 0.8439], ["O", 0.6529, 0.3231, 0.9574], ["O", 0.3107, 0.1952, 0.9616], ["O", 0.4663, 0.273, 0.7856], ["O", 0.5644, 0.9597, 0.7805], ["Y", 0.3767, 0.3568, 0.6815], ["O", 0.2506, 0.9925, 0.9162], ["Y", 0.1921, 0.984, 0.6806], ["Y", 0.0982, 0.7577, 0.814], ["O", 0.481, 0.3316, 0.9014], ["O", 0.3625, 0.8838, 0.8776], ["O", 0.1717, 0.2238, 0.9059], ["O", 0.2651, 0.9254, 0.7906], ["O", 0.2631, 0.8676, 0.7098], ["Y", 0.0299, 0.8079, 0.9328], ["O", 0.3316, 0.6691, 0.9578], ["O", 0.9951, 0.5003, 0.6594], ["O", 0.3533, 0.5947, 0.7856], ["O", 0.8331, 0.1547, 0.6588], ["O", 0.0833, 0.9754, 0.7258], ["Y", 0.6364, 0.1348, 0.6812], ["O", 0.5085, 0.5099, 0.9592], ["O", 0.225, 0.3679, 0.8429], ["O", 0.181, 0.8231, 0.9632], ["O", 0.9681, 0.1451, 0.7222], ["Ge", 0.3445, 0.7253, 0.865], ["Y", 0.5647, 0.7689, 0.7964], ["Y", 0.6757, 0.5258, 0.8064], ["O", 0.7442, 0.4913, 0.7611], ["Y", 0.8117, 0.9725, 0.9304], ["O", 0.7908, 0.4627, 0.8997], ["Y", 0.5123, 0.6815, 0.9332], ["Y", 0.2631, 0.4875, 0.7442], ["O", 0.5253, 0.529, 0.6556], ["Y", 0.8475, 0.9651, 0.6854], ["Y", 0.3981, 0.4443, 0.878]]}, "definitions": "The barrier for holes is the channel's valence edge less the insulator's, and that for electrons is the insulator's conduction edge less the channel's. By our own rule, the glass's valence edge passes over one filled level for every 20 anions, which in oxides usually puts it 0.2 to 0.7 eV under the highest, and with nitrogen can put it further. Its conduction edge passes over up to as many empty levels that are spread over fewer than ten atoms.", "run_times": ["r²SCAN and HSE06 on the channel's crystal (4 atoms): 11 s on 16 vCPUs (Intel Xeon).", "melt, quench and vibrations of the glass with PET-MAD, 6 runs (102 atoms): 1,871 to 2,414 s each on 4 vCPUs (AMD EPYC).", "r²SCAN relaxation of the glass in the DFT code, 6 runs (102 atoms): 98 to 624 s each on 16 vCPUs (AMD EPYC, Intel Xeon).", "levels of the glass in the DFT code, once with HSE06 and twice with dielectric-dependent PBE0, 6 runs (102 atoms): 243 to 531 s each on 16 vCPUs (AMD EPYC, Intel Xeon).", "melt and quench of the insulator on the channel with PET-MAD, 10 runs (279 atoms): 704 to 1,268 s each on 16 vCPUs (AMD EPYC, Intel Xeon).", "r²SCAN relaxation of the stack in the DFT code, 10 runs (369 atoms): 360 to 1,029 s each on 16 vCPUs (Intel Xeon)."]}